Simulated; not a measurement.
{"formula": "CuFeCm2O6", "space_group": "P2_1/c", "property": "orbital make-up of the electronic states", "method": {"name": "r²SCAN+U (U = 3 eV on Cu and 2.5 eV on Fe), with Löwdin's projections of the states", "program": "our DFT code", "known_error": "In our tests on eleven compounds of Cr to Ni, VASP's U, which acts on other orbitals than our DFT code's, gave the d states 1 to 9 points more of the valence edge, in one made the lowest empty state another band's, and moved the d states' centre up by up to 0.4 eV and the anion's p down by up to 0.6 in the five where those were compared, while another choice of orbitals often changes a share by 10 to 60% of itself."}, "notes": ["Our DFT code projects the states on free atoms' orbitals, made orthogonal by Löwdin's method, and our own script averages over energy, so counts and shares are approximate.", "A shell's centre is the mean energy of the middle 80% of its filled states, over all its element's atoms, and its marks are the means around their 10% and 90% points. Its count includes its share of the bonds, so a formally empty shell has one too.", "What a shell has below the lowest energy that is counted, as in the 2s bands of N, O and F, is left out, so its count can be short.", "Energies are from the valence-band top, and states are counted down to −12 eV. A shell may have gaps between its marks, so its centre is a mean and needn't be a level. Weight in a distant band can pull a mark far out, and the centre too.", "The U lowers the filled states of the shell that it acts on and raises the empty ones, so these figures depend on its size.", "In reality the 5f states of Cm are much changed by spin–orbit coupling and by correlation, which are left out, so their figures are only a rough guide.", "The shares of the highest filled and the lowest empty state are means over any states that are degenerate with them. Those within 0.3 eV can differ, since a flatter band nearby can outweigh that state.", "The rest of the states lies in shells that aren't named, such as most elements' outer s, or in no orbital, as between the atoms. Most metals' empty p shells aren't projected on, so their neighbours' counts and shares take in part of that weight.", "The d shell of Cm is wide enough to take in part of the neighbours' states, so its weight in the filled states can be too high.", "The remaining notes are on the crystal's structure and ground state.", "Nearly all the compounds of Cm from which the hull is built are copies of like elements' compounds, so a missing competing phase is likelier than usual.", "The ground state's two gaps alone don't show whether spin–orbit coupling has inverted the bands.", "In our tests on ten oxides and oxychlorides of divalent Cu, the gap in r²SCAN with a U missed measured ones by 0.4 eV on average, and was from 1.0 too narrow to 0.4 too wide.", "With spin–orbit coupling a gap in r²SCAN+U is usually too narrow, unless the bands are inverted, so it needn't be nearer the real one than the gap without.", "r²SCAN+U can choose the wrong magnetic order, or give one to a crystal that really has none.", "Where Cu is beyond divalent, the gap and the moments can be false: r²SCAN with a U gave both to LaCuO₃, whose films are paramagnetic metals (Wang et al., arXiv:2504.07369, 2025)."], "structure": {"cell": {"a": 5.386, "b": 5.576, "c": 9.407, "beta": 125.1}, "sites": [["Cu", "2a", 0, 0, 0], ["Fe", "2d", 0.5, 0, 0.5], ["Cm", "4e", 0.2638, 0.0571, 0.7497], ["O", "4e", 0.1623, 0.0231, 0.2512], ["O", "4e", 0.253, 0.7037, 0.0465], ["O", "4e", 0.3443, 0.2074, 0.0475]], "relaxed_in": "r²SCAN+U (U = 3 eV on Cu and 2.5 eV on Fe)", "starting_structure": "a guess, made by putting other elements into another crystal's structure, with its cell estimated from like compounds, by learned potentials and a fit to DFT's volumes"}, "values": {"filled_shells": {"Cu 3d": {"electrons_per_atom": 9.0, "centre_eV": -4.62, "lower_mark_eV": -6.3, "upper_mark_eV": -2.0}, "Fe 3d": {"electrons_per_atom": 5.7, "centre_eV": -5.85, "lower_mark_eV": -7.0, "upper_mark_eV": -2.0}, "Cm 6d": {"electrons_per_atom": 1.2, "centre_eV": -3.43, "lower_mark_eV": -5.8, "upper_mark_eV": -1.3}, "Cm 5f": {"electrons_per_atom": 7.1, "centre_eV": -1.01, "lower_mark_eV": -2.4, "upper_mark_eV": -0.4}, "O 2p": {"electrons_per_atom": 4.9, "centre_eV": -2.89, "lower_mark_eV": -5.6, "upper_mark_eV": -0.8}}, "shares_within_0.3_eV_of_the_valence_band_top_percent": {"Cm 5f": 47, "O 2p": 44, "Fe 3d": 4, "Cu 3d": 2, "Cm 6d": 2, "the rest": 2}, "shares_within_0.3_eV_of_the_conduction_band_bottom_percent": {"Cu 3d": 45, "O 2p": 44, "Cm 5f": 2, "Fe 3d": 2, "Cm 6d": 1, "the rest": 5}, "shares_of_the_highest_filled_state_percent": {"O 2p": 60, "Cm 5f": 26, "Fe 3d": 11, "Cm 6d": 2, "the rest": 2}, "shares_of_the_lowest_empty_state_percent": {"Cu 3d": 47, "O 2p": 42, "Cm 5f": 2, "Cm 6d": 1, "Fe 3d": 1, "the rest": 7}, "other_spins_edge_below_the_valence_band_top_eV": 0.19, "other_spins_edge_above_the_conduction_band_bottom_eV": 1.57, "top_and_bottom_have_opposite_spins": false}, "ground_state": {"method": "r²SCAN+U", "program": "our DFT code", "energy_above_hull_meV_per_atom": 26, "magnetic_order": "ferrimagnetic"}, "run_times": {"this_property": ["Our DFT code, r²SCAN+U single point with density of states (20 atoms, 144 k-points, 880-point k-mesh for the density of states, spin-polarised): 7.1 min on 16 vCPUs (Intel Xeon)."]}}